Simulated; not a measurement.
{"formula": "Sc2ZrS", "space_group": "R3m", "property": "orbital make-up of the electronic states", "method": {"name": "r²SCAN, with Löwdin's projections of the states", "program": "our DFT code", "known_error": "In our tests on 61 crystals, our DFT code and VASP agreed within 0.05 eV on a centre and 1 point on a share nine times in ten, but another choice of orbitals often changes a share by 10 to 60% of itself, and typically moves a centre by 0.1 eV, or by 0.3 for an early metal's d and 0.7 for a metal's p."}, "notes": ["Our DFT code projects the states on free atoms' orbitals, made orthogonal by Löwdin's method, and our own script averages over energy, so counts and shares are approximate.", "A shell's centre is the mean energy of the middle 80% of its filled states, over all its element's atoms, and its marks are the means around their 10% and 90% points. Its count includes its share of the bonds, so a formally empty shell has one too.", "Energies are from the Fermi level, and states are counted down to −17 eV. A shell may have gaps between its marks, so its centre is a mean and needn't be a level. Weight in a distant band can pull a mark far out, and the centre too.", "Densities of states are of both spins, and are converged to about 5%, except beside narrow peaks and in dips. Those at the Fermi level are averaged over about 0.1 eV, so beside a steep edge they take in its tail.", "The rest of the states lies in shells that aren't named, such as most elements' outer s, or in no orbital, as between the atoms. Most metals' empty p shells aren't projected on, so their neighbours' counts and shares take in part of that weight.", "The d shell of Sc is wide enough to take in part of the neighbours' states, so its weight in the filled states and at the Fermi level can be too high."], "structure": {"cell": {"a": 3.43, "c": 25.079}, "sites": [["Sc", "3a", 0, 0, 0], ["Sc", "3a", 0, 0, 0.2031], ["Zr", "3a", 0, 0, 0.4341], ["S", "3a", 0, 0, 0.6013]], "relaxed_in": "r²SCAN", "starting_structure": "a calculated one from the Alexandria database"}, "values": {"filled_shells": {"Sc 3d": {"electrons_per_atom": 1.9, "centre_eV": -2.1, "lower_mark_eV": -7.1, "upper_mark_eV": -0.3}, "Zr 4d": {"electrons_per_atom": 3.1, "centre_eV": -1.11, "lower_mark_eV": -2.0, "upper_mark_eV": -0.3}, "S 3p": {"electrons_per_atom": 4.7, "centre_eV": -5.29, "lower_mark_eV": -6.6, "upper_mark_eV": -3.6}}, "states_at_the_fermi_level_per_eV_per_atom": 0.79, "mean_states_per_eV_per_atom_in_ranges_from_the_fermi_level": {"−1.5 to 0 eV": 0.84, "−0.3 to 0 eV": 0.52, "0 to 0.3 eV": 1.06, "0 to 1.5 eV": 1.08}, "shares_at_the_fermi_level_percent": {"Sc 3d": 50, "Zr 4d": 35, "S 3p": 3, "the rest": 11}, "states_at_the_fermi_level_per_eV_per_atom_of_its_element": {"Sc 3d": 0.79, "Zr 4d": 1.12, "S 3p": 0.093}}, "ground_state": {"method": "r²SCAN", "program": "our DFT code", "energy_above_hull_meV_per_atom": 82, "magnetic_order": "none"}, "notes_on_the_results": {"notes": ["Within 1.5 eV of the Fermi level the density of states, per eV and atom and averaged over about 0.1 eV, is highest (1.37) at +1.20 eV. Within 1.5 eV of the Fermi level it is lowest (0.40) at −0.25 eV."]}, "run_times": {"this_property": ["Our DFT code, r²SCAN single point with density of states (4 atoms, 12×12×12 k-mesh, 22×22×22 k-mesh for the density of states): 39 s on 16 vCPUs (Intel Xeon)."]}}